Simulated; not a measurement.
{"formula": "Sc4Pd3Zn", "space_group": "P4/mmm", "property": "relaxed structure and formation energy", "method": {"name": "r²SCAN", "program": "dft", "known_error": "On alloys and other crystals with few anions or none in our tests, it missed measured formation enthalpies by 0.05 eV per atom and volumes by 1.5% on average. Its competing phases and elements may have used any of our builds. Put on one zero, their energies agreed within 0.13 meV per atom in nine of ten, but about one magnetic run in fifty ended in another state."}, "notes": ["A learned potential took the relaxation's first steps, and DFT finished it. No distortion of lower symmetry was looked for, except any that an order of spins or orbitals brings, so the crystal may be unstable against one.", "The hull is built from a list of measured and predicted phases of these elements, in the same method. Most of those were relaxed by a learned potential and then loosely by DFT, which in a few left the potential's cell as it was.", "In our tests the cohesive energies of 22 transition metals missed by 0.4 eV per atom on average, and a compound carries its elements' errors in proportion.", "The states at the Fermi level are averaged over about 0.1 eV.", "A label such as Sc1 counts that element's sites, in the structure's order.", "The formation energy is relative to hcp Sc (ferromagnetic in r²SCAN, unlike the real metal; the moments lower that metal by about 40 meV per Sc atom), fcc Pd (ferromagnetic in r²SCAN, unlike the real metal; the moments lower that metal by about 10 meV per Pd atom) and hcp Zn.", "Our list of phases has no other structure of this formula, so none was compared."], "values": {"formation_energy_eV_per_atom": -0.785, "energy_above_hull_meV_per_atom": 1, "cohesive_energy_eV_per_atom": 4.52, "band_gap_eV": 0.0, "states_at_fermi_level_per_eV_per_atom": 0.59, "unenhanced_sommerfeld_coefficient_mJ_per_K2_per_mol_of_atoms": 1.4, "density_g_per_cm3": 6.52, "volume_Å3_per_atom": 17.98, "magnetic_order": "none", "dimensions_of_bonding": 3, "is_polar": false, "nearest_neighbours_Å": {"Sc–Pd": 2.85, "Sc–Zn": 2.88}, "neighbours": {"Sc1": "8 Pd (4 at 2.85 and 4 at 2.86 Å) and 6 Sc (1 at 3.21, 1 at 3.22 and 4 at 3.33 Å)", "Sc2": "4 Pd at 2.85 Å, 4 Zn at 2.88 Å and 6 Sc (1 at 3.22, 1 at 3.29 and 4 at 3.33 Å)", "Pd1": "8 Sc at 2.85 Å and 6 Pd (2 at 3.22 and 4 at 3.33 Å)", "Pd2": "8 Sc (4 at 2.85 and 4 at 2.86 Å), 5 Pd (1 at 3.22 and 4 at 3.33 Å) and 1 Zn at 3.25 Å", "Zn": "8 Sc at 2.88 Å, 2 Pd at 3.25 Å and 4 Zn at 3.33 Å"}, "lowest_mixture_of_other_formulas": [{"formula": "Sc3Pd2Zn", "space_group": "P4/mmm", "share_of_atoms": 0.75, "formation_energy_eV_per_atom": -0.746, "structure_is_from": "OQMD"}, {"formula": "ScPd", "space_group": "Pm-3m", "share_of_atoms": 0.25, "formation_energy_eV_per_atom": -0.908, "structure_is_from": "the Materials Project"}], "energy_above_that_mixture_meV_per_atom": 1}, "structure": {"cell": {"a": 3.334, "c": 12.938}, "sites": [["Sc", "2g", 0, 0, 0.1242], ["Sc", "2g", 0, 0, 0.3728], ["Pd", "1c", 0.5, 0.5, 0], ["Pd", "2h", 0.5, 0.5, 0.2488], ["Zn", "1d", 0.5, 0.5, 0.5]], "relaxed_in": "r²SCAN", "before_relaxation": {"source": "a calculated one from the Alexandria database", "space_group": "P4/mmm", "cell": {"a": 3.292, "c": 13.477}, "sites": [["Sc", "2g", 0, 0, 0.1249], ["Sc", "2g", 0, 0, 0.3746], ["Pd", "1c", 0.5, 0.5, 0], ["Pd", "2h", 0.5, 0.5, 0.2511], ["Zn", "1d", 0.5, 0.5, 0.5]]}}, "notes_on_the_results": {"notes": ["No lower state came from starting with parallel or opposed spins."]}, "run_times": {"relaxation_and_ground_state": ["The learned potential PET-MAD, first guess at the structure, which DFT may not use (8 atoms): 10 s on 4 vCPUs (AMD EPYC).", "r²SCAN single point, 11 runs: from 19 s (8 atoms, 256 k-points, light settings) to 60 s (16 atoms, 128 k-points, spin-polarised, light settings) on 4 vCPUs (Intel Xeon), summing to 6.8 min.", "r²SCAN relaxation (8 atoms, 256 k-points, 7 steps): 48 s on 4 vCPUs (Intel Xeon).", "r²SCAN single point with band energies (8 atoms, 288 k-points, bands at 169 k-points): 49 s on 4 vCPUs (Intel Xeon).", "Together these used 34 vCPU-minutes."]}}